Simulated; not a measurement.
{"formula": "Ca5Ir19P12", "space_group": "P-62m", "property": "Mössbauer parameters", "of": {"nucleus": "193Ir"}, "method": {"name": "r²SCAN", "program": "dft", "known_error": "These runs use's own PAW data, which differ from the ground state's."}, "notes": ["Spin–orbit coupling is left out, which can move the gradients at and beside Ir. In our tests it moved some heavy elements' by next to nothing, and Bi's in Bi₂Se₃ by over half.", "Where the asymmetry is near 1, the signs and Vzz's axis say little."], "values": {"sites": {"Ir1": {"isomer_shift_mm_per_s": 0.96, "quadrupole_splitting_mm_per_s": 9.85, "Vzz_1e21_V_per_m2": 63.9, "asymmetry": 0, "Vzz_axis": "along c"}, "Ir2": {"isomer_shift_mm_per_s": -1.75, "quadrupole_splitting_mm_per_s": 1.76, "Vzz_1e21_V_per_m2": 9.99, "asymmetry": 0.96, "Vzz_axis": "at right angles to c"}, "Ir3": {"isomer_shift_mm_per_s": -0.55, "quadrupole_splitting_mm_per_s": -1.02, "Vzz_1e21_V_per_m2": -6.38, "asymmetry": 0.47, "Vzz_axis": "at right angles to c"}, "Ir4": {"isomer_shift_mm_per_s": -0.79, "quadrupole_splitting_mm_per_s": 0.69, "Vzz_1e21_V_per_m2": 4.36, "asymmetry": 0.43, "Vzz_axis": "along c"}, "Ir5": {"isomer_shift_mm_per_s": -0.74, "quadrupole_splitting_mm_per_s": 1.26, "Vzz_1e21_V_per_m2": 7.27, "asymmetry": 0.9, "Vzz_axis": "along c"}}, "mean_isomer_shift_mm_per_s": -0.8}, "structure": {"cell": {"a": 12.587, "c": 3.968}, "sites": [["Ca", "2c", "1/3", "2/3", 0], ["Ca", "3g", 0.1823, 0, 0.5], ["Ir", "1a", 0, 0, 0], ["Ir", "3f", 0.5383, 0, 0], ["Ir", "3g", 0.7132, 0, 0.5], ["Ir", "6j", 0.1808, 0.8024, 0], ["Ir", "6k", 0.1306, 0.4924, 0.5], ["P", "3f", 0.358, 0, 0], ["P", "3f", 0.8196, 0, 0], ["P", "6k", 0.1734, 0.6892, 0.5]], "relaxed_in": "r²SCAN", "starting_structure": "a measured one from the Crystallography Open Database"}, "ground_state": {"method": "r²SCAN", "program": "dft", "energy_above_hull_meV_per_atom": 0, "magnetic_order": "none"}, "notes_on_the_results": {"notes": ["The parameters are for atoms at rest. Velocities are for the γ ray of 73 keV. The splitting has the sign of eQVzz, for the ground level's tabulated quadrupole moment Q of +751 mb (Stone, IAEA, INDC(NDS)-0833, 2021). A site's number counts its element's sites in the structure's order.", "By Löwdin's projections in the DFT code, Ir1's d orbitals hold 8.24 electrons, and dxy + dx²−y² − (dxz + dyz)/2 − dz² is −0.28, with z along the axis of Vzz; Ir2's d orbitals hold 8.09 electrons, and dxy + dx²−y² − (dxz + dyz)/2 − dz² is −0.04, with z along the axis of Vzz; Ir5's d orbitals hold 8.08 electrons, and dxy + dx²−y² − (dxz + dyz)/2 − dz² is −0.06, with z along the axis of Vzz. These counts move charge from anions to cations, so they compare only between sites with like neighbours, and to about 0.03 electron. A positive imbalance makes Vzz more positive, but uneven p orbitals, which aren't counted, often outweigh it.", "The isomer shift is against Ir metal, from the density at the nucleus by a straight line that is fitted to the measured shifts of 7 sites. So few sites make the known error itself unsure, and five of them are complex ions, which we calculated in salts of our own choice."]}, "run_times": {"this_property": ["r²SCAN single point with electric field gradients (36 atoms, 208 k-points): 5.3 min on 4 vCPUs (Intel Xeon).", "r²SCAN single point with electric field gradients on a coarser k-mesh as a check (36 atoms, 176 k-points): 2.4 min on 4 vCPUs (Intel Xeon).", "r²SCAN single point (36 atoms, 208 k-points): 65 s on 16 vCPUs (AMD EPYC).", "Together these used 48 vCPU-minutes."]}}